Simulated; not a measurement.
{"formula": "ScMg2Pd2Zn", "space_group": "Pmc2_1", "property": "optical response and colour of a metal", "method": {"name": "r²SCAN", "program": "dft", "known_error": "In our tests on 21 metals, its reflectance near 633 nm missed the measured one by 4 percentage points in the median, but by 19 to 28 in copper, TiN and AuAl₂, and in an earlier test by 38 in VN."}, "notes": ["The spectrum is that of independent particles, without local fields or spin–orbit coupling. The free electrons' damping isn't calculated, but taken as 0.1 eV. The transitions between bands are smeared by 0.1 eV, and their lifetimes, which would smooth peaks and dips, are left out.", "A reflectance is a flat surface's at normal incidence, and the colour is that of its mirror reflection in daylight. They and ε are means over polarisations. The film is free-standing and has that mean ε, and the sunlight is AM1.5G. The sphere is far smaller than the wavelength, and a value for a range is a mean over photon energy.", "The lowest plasmon is taken as the first energy at which ε₁ rises through zero with an ε₂ under 2, or under 5 if that zero is sharp. The strongest peak of energy loss can lie far higher. Over 8 eV ε₁ often grazes zero, so the plasmon can be many eV wide, and another zero could have counted. Its energy hasn't been tested against measurement."], "values": {"unscreened_plasma_energy_of_free_electrons_eV": 4.62, "least_unscreened_plasma_energy_over_polarisations_eV": 4.27, "polarisation_of_plasmon_and_onset": "along a", "lowest_plasmon_eV": 10.89, "interband_onset_eV": null, "reflectance_percent": {"450 nm": 56, "550 nm": 64, "633 nm": 68, "650 nm": 69}, "permittivity_at_633_nm": {"ε1": -12, "ε2": 16}, "interband_ε2": {"0.5 eV": 88, "0.75 eV": 61, "1 eV": 39, "1.25 eV": 30, "1.5 eV": 22, "2 eV": 15, "3 eV": 8.6, "5 eV": 5.0}, "plasmonic_quality_−ε1/ε2_at_633_nm": 0.76, "colour_CIELAB": {"L*": 84, "a*": 0, "b*": 8, "C*": 8}, "sunlight_absorbed_by_an_opaque_piece_percent": 31, "daylight_through_a_10_nm_film_percent": 30, "width_of_hyperbolic_range_eV": 0.0, "absorption_of_a_small_sphere_in_water_um2_per_um3": {"400 to 700 nm": 22, "700 to 1350 nm": 4.3}, "mean_interband_ε2_from_800_to_2500_nm": 45}, "structure": {"cell": {"a": 3.877, "b": 8.238, "c": 6.685}, "sites": [["Sc", "2a", 0, 0.0828, 0], ["Mg", "2a", 0, 0.311, 0.408], ["Mg", "2b", 0.5, 0.4232, 0.0828], ["Pd", "2a", 0, 0.3783, 0.7957], ["Pd", "2b", 0.5, 0.1061, 0.2959], ["Zn", "2b", 0.5, 0.1915, 0.6815]], "relaxed_in": "r²SCAN", "starting_structure": "a calculated one from the Alexandria database"}, "ground_state": {"method": "r²SCAN", "program": "dft", "energy_above_hull_meV_per_atom": 42, "magnetic_order": "none"}, "notes_on_the_results": {"notes": ["The free electrons' plasma energy is 4.62 eV (5.2 along a, 4.3 along b and 4.3 along c). The plasmon is given for light polarised along a, where the crystal conducts best. With the transitions between bands, the lowest plasmon lies at 10.89 eV, where that polarisation's ε₁ rises through zero and ε₂, with the free electrons' part, is 1.2.", "For light polarised along a, the ε₂ of the transitions between bands is already over 1 at 0.3 eV, the lowest energy that is looked at, so no onset is given. A clear window, in which it stays under 1 just above the plasmon, is looked for only where the plasmon lies under 5 eV.", "At 633 nm, depending on the polarisation, it reflects 70% along a, 65% along b and 70% along c, a contrast of 6 points by the unrounded values.", "The absorption of a small sphere of it in water has no strong, clear peak between 0.5 and 5 eV, but rises to 106 μm² per μm³ by 5 eV. The sphere's plasmon needs ε₁ near −3.5 and a small ε₂."]}, "run_times": {"this_property": ["r²SCAN single point with independent-particle optics (12 atoms, 280 k-points, 140-point k-mesh for the optics, 175 bands, k·p interpolation between the k-points): 2.3 min on 4 vCPUs (Intel Xeon)."]}}